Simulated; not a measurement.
{"formula": "IrP3", "space_group": "Im-3", "property": "lattice thermal conductivity", "of": {"temperature_K": 600}, "method": {"name": "the phonons' Boltzmann equation with three-phonon, four-phonon and isotope scattering, and wave-like tunnelling between branches, on forces from r²SCAN", "program": "The DFT code, phono3py 4.13 and FourPhonon 1.3, with our own scripts for the force constants and the isotopes' scattering", "known_error": "In our test of r²SCAN near 300 K on 44 crystals that are bonded in three dimensions, it lay typically 13% above single crystals' measured values and 50% above polycrystals', and one in ten was off by a factor of 2. Our tests used an earlier version of our scripts."}, "notes": ["The conductivity is a mean over directions, for the perfect lattice as it is at 0 K, whether or not that survives to this temperature.", "The force constants were fitted to the forces in 54 randomly displaced supercells, with Born charges found by perturbation theory with r²SCAN.", "The strongest bonds set the cubic forces' share, which says little of a loosely held atom.", "The carriers' medians are weighted by the heat that each mode carries, and that of the free path needn't be the product of the other two. These medians follow whichever modes still carry the heat, so more scattering can raise them.", "Branches are counted from the lowest at each wavevector.", "The phonons' mesh has 343 wavevectors, and a listed mode's share of the heat is that of all its equivalent wavevectors together. The modes nearest Γ also stand for the longer waves that the mesh misses, so their shares, and those of the lowest frequencies, depend on the mesh.", "Tunnelling between branches is in the conductivity, and is left out of the shares of the heat and of the medians.", "The grains' walls are taken to scatter every phonon.", "Wavevectors q are in the reciprocal axes of the conventional cell.", "The values leave out spin–orbit coupling."], "caution": "The crystal's structure or ground state is in some doubt; see the notes after the results.", "structure": {"cell": {"a": 8.043}, "sites": [["Ir", "8c", 0.25, 0.25, 0.25], ["P", "24g", 0, 0.1392, 0.3542]], "relaxed_in": "r²SCAN", "starting_structure": "a calculated one from the Materials Project"}, "values": {"conductivity_W_per_m_K": null, "isotopically_pure_conductivity_W_per_m_K": null, "conductivity_in_100_nm_grains_W_per_m_K": 8.4, "frequency_below_which_heat_is_carried_in_100_nm_grains_cm-1": {"50%": 94, "90%": 178}, "percent_of_heat_by_the_lowest_three_branches_in_100_nm_grains": 70, "lattice_thermal_diffusivity_mm2_per_s": null, "isochoric_heat_capacity_MJ_per_m3_K": 2.41, "heat_carriers": null, "frequency_below_which_heat_is_carried_cm-1": {"50%": 60, "90%": 139}, "percent_of_heat_by_frequency_cm-1": {"0 to 40": 20, "40 to 60": 30, "60 to 80": 11, "80 to 100": 16, "100 to 120": 9, "120 to 140": 4, "140 to 160": 4, "160 to 180": 2, "over 180": 4}, "percent_of_heat_by_branch": {"1": 33, "2": 28, "3": 26, "4": 3, "5": 2, "6": 1, "7 to 48": 7}, "modes_that_carry_the_most_heat": [{"branch": 3, "at": "q = (1/7, 1/7, 0)", "equivalent_wavevectors": 12, "frequency_cm-1": 57, "speed_km_per_s": 6.5, "lifetime_ps": 75, "percent_of_heat": 15.1}, {"branch": 1, "at": "q = (1/7, 1/7, 0)", "equivalent_wavevectors": 12, "frequency_cm-1": 35, "speed_km_per_s": 4.0, "lifetime_ps": 160, "percent_of_heat": 13.0}, {"branch": 2, "at": "q = (1/7, 1/7, 0)", "equivalent_wavevectors": 12, "frequency_cm-1": 35, "speed_km_per_s": 4.1, "lifetime_ps": 85, "percent_of_heat": 7.0}, {"branch": 1, "at": "q = (2/7, 1/7, 1/7)", "equivalent_wavevectors": 24, "frequency_cm-1": 59, "speed_km_per_s": 3.9, "lifetime_ps": 48, "percent_of_heat": 5.2}, {"branch": 2, "at": "q = (2/7, 1/7, 1/7)", "equivalent_wavevectors": 24, "frequency_cm-1": 60, "speed_km_per_s": 3.9, "lifetime_ps": 44, "percent_of_heat": 4.8}, {"branch": 3, "at": "q = (2/7, 1/7, 1/7)", "equivalent_wavevectors": 24, "frequency_cm-1": 94, "speed_km_per_s": 5.6, "lifetime_ps": 21, "percent_of_heat": 4.6}, {"branch": 2, "at": "q = (2/7, 0, 0)", "equivalent_wavevectors": 6, "frequency_cm-1": 48, "speed_km_per_s": 3.9, "lifetime_ps": 82, "percent_of_heat": 2.5}, {"branch": 1, "at": "q = (2/7, 0, 0)", "equivalent_wavevectors": 6, "frequency_cm-1": 48, "speed_km_per_s": 3.9, "lifetime_ps": 80, "percent_of_heat": 2.4}], "heat_capacity_weighted_anharmonic_linewidth_percent_of_frequency": 0.67, "cubic_forces_at_classical_thermal_displacements_percent_of_harmonic": 14, "four_phonon_percent_of_heat_carrying_phonons_scattering": null, "tunnelling_percent_of_conductivity": null}, "ground_state": {"method": "r²SCAN", "program": "dft", "energy_above_hull_meV_per_atom": 0, "magnetic_order": "none"}, "notes_on_the_results": {"notes": ["The isotopes' scattering is by Tamura's formula, with each atom's density of modes from our own sum over 20,833 wavevectors, in place of phono3py's widths. The Boltzmann equation's time includes two further solutions that were made as checks.", "The bulk crystal's conductivity isn't settled, since in the relaxation-time approximation it changes by 12% between a coarser mesh of phonons and this one. That goes for the figures that rest on it too, and the value in grains and the shares of the heat are only rough.", "The conductivity would be 3% higher without four-phonon scattering, and unchanged in the relaxation-time approximation.", "Our own correction for the longest sound waves, which phono3py's mesh samples poorly, gives 18% of the conductivity.", "Tunnelling isn't calculated again for the mean values without four-phonon scattering, with one isotope of each element and in grains, but is held at 0.27 W/(m K).", "By the fitted force constants, the lowest optical mode at Γ is 144 cm⁻¹, with 95% of its kinetic energy on Ir; and the lowest mode of the waves that double the cell, at N, is 104 cm⁻¹, moving the atoms mostly across the wavevector, with 77% of its kinetic energy on Ir and 23% on P.", "A separate calculation of its harmonic spectrum, by frozen waves, found no imaginary mode at its own wavevectors.", "The remaining notes are on the crystal's structure and ground state.", "In r²SCAN, a gap as narrow as this crystal's is often half the real one, or less."]}, "run_times": {"this_property": ["Drawing of randomly displaced supercells: 1 s on 4 vCPUs (AMD EPYC).", "r²SCAN single point, 58 runs: from 15 s (48 atoms, 18 k-points) to 1.7 min (80 atoms, 50 k-points) on 16 vCPUs (AMD EPYC), summing to 37 min.", "r²SCAN DFPT permittivity and Born charges with their ground state (16 atoms, 6×6×6 k-mesh, further k-points of its own for the field's response): 26 s on 16 vCPUs (AMD EPYC).", "phono3py and FourPhonon, phonon Boltzmann transport with three-phonon scattering and randomly sampled four-phonon processes, after a fit of force constants to given forces (16 atoms, 343 three-phonon q-points): 1.9 min on 16 vCPUs (Intel Xeon).", "Together these used 11 vCPU-hours."]}}